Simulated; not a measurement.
{"formula": "CsRuInH6", "space_group": "P312", "property": "orbital make-up of the electronic states", "method": {"name": "r²SCAN, with Löwdin's projections of the states", "program": "our DFT code", "known_error": "In our tests on 61 crystals, our DFT code and VASP agreed within 0.05 eV on a centre and 1 point on a share nine times in ten, but another choice of orbitals often changes a share by 10 to 60% of itself, and typically moves a centre by 0.1 eV, or by 0.3 for an early metal's d and 0.7 for a metal's p."}, "notes": ["Our DFT code projects the states on free atoms' orbitals, made orthogonal by Löwdin's method, and our own script averages over energy, so counts and shares are approximate.", "A shell's centre is the mean energy of the middle 80% of its filled states, over all its element's atoms, and its marks are the means around their 10% and 90% points. Its count includes its share of the bonds, so a formally empty shell has one too.", "Energies are from the valence-band top, and states are counted down to −12 eV, or −17 for Cs 5p, In 5s and In 5p. A shell may have gaps between its marks, so its centre is a mean and needn't be a level. Weight in a distant band can pull a mark far out, and the centre too.", "The shares of the highest filled and the lowest empty state are means over any states that are degenerate with them. Those within 0.3 eV can differ, since a flatter band nearby can outweigh that state.", "The rest of the states lies in shells that aren't named, such as most elements' outer s, or in no orbital, as between the atoms. Most metals' empty p shells aren't projected on, so their neighbours' counts and shares take in part of that weight.", "The empty d shell of Cs isn't projected on, so the other atoms' shares take in part of that weight.", "These states are calculated without spin–orbit coupling, which would split Cs 5p and In 5p.", "The remaining notes are on the crystal's structure and ground state.", "The gap in r²SCAN is typically 20 to 30% too narrow, by our tests."], "structure": {"cell": {"a": 4.726, "c": 6.773}, "sites": [["Cs", "1a", 0, 0, 0], ["Ru", "1d", "1/3", "2/3", 0.5], ["In", "1f", "2/3", "1/3", 0.5], ["H", "6l", 0.0839, 0.3759, 0.3407]], "relaxed_in": "r²SCAN", "starting_structure": "a calculated one from the Alexandria database"}, "values": {"filled_shells": {"Cs 5p": {"electrons_per_atom": 6.0, "centre_eV": -8.64, "lower_mark_eV": -8.9, "upper_mark_eV": -7.9}, "Ru 4d": {"electrons_per_atom": 7.5, "centre_eV": -1.37, "lower_mark_eV": -4.2, "upper_mark_eV": -0.1}, "In 5s": {"electrons_per_atom": 1.0, "centre_eV": -5.1, "lower_mark_eV": -6.9, "upper_mark_eV": -1.9}, "In 5p": {"electrons_per_atom": 1.6, "centre_eV": -2.86, "lower_mark_eV": -5.8, "upper_mark_eV": -0.4}, "H 1s": {"electrons_per_atom": 1.1, "centre_eV": -3.04, "lower_mark_eV": -6.0, "upper_mark_eV": -0.9}}, "shares_within_0.3_eV_of_the_valence_band_top_percent": {"Ru 4d": 82, "H 1s": 10, "In 5p": 6, "the rest": 2}, "shares_within_0.3_eV_of_the_conduction_band_bottom_percent": {"In 5p": 51, "Ru 4d": 21, "H 1s": 5, "In 5s": 4, "the rest": 20}, "shares_of_the_highest_filled_state_percent": {"Ru 4d": 92, "In 5p": 5, "H 1s": 1, "the rest": 2}, "shares_of_the_lowest_empty_state_percent": {"In 5p": 56, "Ru 4d": 23, "In 5s": 7, "H 1s": 5, "the rest": 9}}, "ground_state": {"method": "r²SCAN", "program": "our DFT code", "energy_above_hull_meV_per_atom": 12, "magnetic_order": "none"}, "notes_on_the_results": {"notes": ["The highest energy at which Cs 5p holds most of the states is −8.44 eV, and the next band begins 0.85 eV above that."]}, "run_times": {"this_property": ["Our DFT code, r²SCAN single point with density of states (9 atoms, 144 k-points, 1,568-point k-mesh for the density of states): 13 s on 16 vCPUs (Intel Xeon)."]}}